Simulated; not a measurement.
{"formula": "BaGaGeH", "space_group": "P3m1", "property": "elastic stiffness", "method": {"name": "r²SCAN, from the stresses under strains of about 1% with the atoms relaxed, at 0 K", "program": "dft", "known_error": "In our tests of r²SCAN on semiconductors and insulators without moments, the bulk modulus was typically 6% from the measured one (167 crystals), and the shear modulus 4%, mostly too high (57)."}, "notes": ["The constants are the independent ones, in Voigt's notation, with x along a and y in the plane of a and b.", "The first three moduli are a polycrystal's, as Hill's means of Reuss's and Voigt's bounds, and they give the sound speeds and the Debye temperature. The hydrostatic bulk modulus is a single crystal's, in the limit of zero pressure. The minimum conductivity is Cahill's estimate of what vibrations alone would carry in the same solid fully disordered, at high temperature, and isn't the crystal's.", "An elastically stable crystal can still have unstable vibrations."], "values": {"bulk_modulus_GPa": 49.3, "shear_modulus_GPa": 39.5, "young_modulus_GPa": 93.5, "poisson_ratio": 0.18, "elastically_stable": true, "elastic_constants_GPa": {"C11": 122, "C12": 22.5, "C13": 24.1, "C33": 71.1, "C44": 41.4, "C14": -17.6}, "density_g_per_cm3": 5.48, "hydrostatic_bulk_modulus_GPa": 47.9, "bulk_modulus_bounds_GPa": [47.9, 50.7], "shear_modulus_bounds_GPa": [36.3, 42.7], "universal_anisotropy_index": 0.95, "bulk_over_shear_modulus": 1.25, "young_moduli_along_x_y_z_GPa": [102, 102, 63.0], "linear_compressibilities_along_x_y_z_per_TPa": [5.17, 5.17, 10.6], "longitudinal_sound_speed_km_per_s": 4.31, "transverse_sound_speed_km_per_s": 2.69, "mean_sound_speed_km_per_s": 2.96, "debye_temperature_K": 318, "minimum_lattice_thermal_conductivity_W_per_m_K": 0.7}, "structure": {"cell": {"a": 4.326, "c": 5.252}, "sites": [["Ba", "1a", 0, 0, 0], ["Ga", "1b", "1/3", "2/3", 0.4523], ["Ge", "1c", "2/3", "1/3", 0.5525], ["H", "1b", "1/3", "2/3", 0.1246]], "relaxed_in": "r²SCAN", "starting_structure": "a calculated one from the Materials Project"}, "ground_state": {"method": "r²SCAN", "program": "dft", "energy_above_hull_meV_per_atom": 0, "magnetic_order": "none"}, "notes_on_the_results": {"notes": ["The remaining notes are on the crystal's structure and ground state.", "At its size, the gap in r²SCAN is typically 20 to 40% too narrow, by our tests, and can be under half the real one."]}, "run_times": {"this_property": ["r²SCAN relaxation in a fixed cell for the elastic constants, 4 runs (4 atoms, 800 k-points): from 16 s to 24 s (both of those: 4 steps) on 16 vCPUs (AMD EPYC), summing to 81 s."]}}